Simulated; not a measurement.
{"formula": "K3LaO3", "space_group": "Imma", "property": "spin–orbit splittings at the band edges", "method": {"name": "r²SCAN with spin–orbit coupling", "program": "dft", "known_error": "In our tests on 11 semiconductors with no atom heavier than tellurium, r²SCAN's split-off energies were typically 5% under the measured ones (in Carrier and Wei, arXiv:cond-mat/0403409), while its gaps are usually too narrow, and its spin splittings have had only one test against measurement (Sakano et al., arXiv:1205.3005)."}, "notes": ["The bands, and so the gap, were made self-consistent with spin–orbit coupling, with no atom moved.", "The crystal has an inversion, which with time reversal keeps every level twofold, so no band's spins are split.", "Coordinates of k are in the reciprocal axes of the conventional cell.", "The remaining notes are on the crystal's structure and ground state.", "The gap in r²SCAN is typically 20 to 30% too narrow, by our tests."], "structure": {"cell": {"a": 7.274, "b": 7.638, "c": 11.142}, "sites": [["K", "4e", 0, 0.25, 0.2219], ["K", "8f", 0.2411, 0, 0], ["La", "4e", 0, 0.25, 0.7816], ["O", "4e", 0, 0.25, 0.9822], ["O", "8g", 0.25, 0.5421, 0.25]], "relaxed_in": "r²SCAN", "starting_structure": "a calculated one from the Alexandria database"}, "values": {"r²SCAN_gap_without_the_coupling_eV": 1.57, "r²SCAN_gap_with_the_coupling_eV": 1.53, "valence_top_at": "zone-boundary point k = (0, 0, 1)", "conduction_bottom_at": "Γ", "valence_spin_splitting_meV": 0, "valence_spin_splitting_coefficient_α_eV_Å": 0, "conduction_spin_splitting_meV": 0, "conduction_spin_splitting_coefficient_α_eV_Å": 0}, "ground_state": {"method": "r²SCAN", "program": "dft", "energy_above_hull_meV_per_atom": 48, "magnetic_order": "none"}, "notes_on_the_results": {"notes": ["Without the coupling, the valence edge at the zone-boundary point k = (0, 0, 1) has three levels within 145 meV. With it, the second pair of levels there lies 53 meV lower than the first, and the third 226 meV lower. The closest fit to one threefold level has a split-off energy of 153 meV. That doesn't count as a value, since without the coupling another level lies only 182 meV beyond them, and may be among those pairs.", "Without the coupling, the conduction edge isn't a threefold level that lies clear of the other bands, so it gets no split-off energy."]}, "run_times": {"this_property": ["r²SCAN+SOC single point with band energies (14 atoms, 32 k-points, with a search for the band edges over many further k-points): 18 s on 16 vCPUs (Intel Xeon)."]}}